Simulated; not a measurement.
{"formula": "KMn(CN)3", "space_group": "P2_1/c", "property": "magnetic ordering temperature, exchange couplings and magnons", "method": {"name": "r²SCAN linear response, with a classical Monte Carlo", "program": "The DFT code and UppASD 6.0.2"}, "notes": ["These values belong to the calculated collinear order, which may well not be the real one, and another order would have others.", "The spins are turned slightly, with all the electrons free to relax, and the energy is mapped on E = −Σ J e·e over pairs of unit vectors, so a positive J favours parallel spins.", "In a ferrimagnet the Curie–Weiss temperature describes only the susceptibility far above the transition, and says little about the transition itself.", "The Curie–Weiss temperature is much rougher than an ordering temperature, and can have the wrong sign where couplings compete.", "A coupling's neighbours are the number of such pairs that an atom of its first site has, on average.", "An element's sites are numbered as they come in the structure.", "The remaining notes are on the crystal's structure and ground state.", "r²SCAN can choose the wrong magnetic order, or give one to a crystal that really has none."], "caution": "Some of these results are doubtful; see the notes after them.", "values": {"curie_temperature_K": 121, "mean_field_temperature_K": 176, "curie_weiss_temperature_K": -34, "model_keeps_the_order": true, "magnon_bandwidth_meV": 110, "spin_wave_stiffness_meV_Å2": 203, "exchange_stiffness_pJ_per_m": 1.3, "mean_spins_with_what_they_induce_μB": {"Mn1": 4.8, "Mn2": 0.8}, "chief_couplings": [{"pair": "Mn1–Mn2", "distance_Å": 5.01, "neighbours": 4, "spins": "opposed", "J_meV": -10.4}, {"pair": "Mn1–Mn2", "distance_Å": 5.01, "neighbours": 2, "spins": "opposed", "J_meV": -0.5}, {"pair": "Mn1–Mn1", "distance_Å": 7.04, "neighbours": 4, "spins": "parallel", "J_meV": 0.24}, {"pair": "Mn1–Mn1", "distance_Å": 7.13, "neighbours": 4, "spins": "parallel", "J_meV": 0.34}]}, "structure": {"cell": {"a": 6.777, "b": 7.376, "c": 11.997, "beta": 123.34}, "sites": [["K", "4e", 0.2178, 0.0769, 0.7447], ["Mn", "2a", 0, 0, 0], ["Mn", "2d", 0.5, 0, 0.5], ["C", "4e", 0.2384, 0.1485, 0.4646], ["C", "4e", 0.3182, 0.7202, 0.9611], ["C", "4e", 0.3836, 0.0179, 0.3137], ["N", "4e", 0.0807, 0.2414, 0.4434], ["N", "4e", 0.205, 0.648, 0.4378], ["N", "4e", 0.3122, 0.032, 0.2002]], "relaxed_in": "r²SCAN", "starting_structure": "a measured one from the Crystallography Open Database"}, "ground_state": {"method": "r²SCAN", "program": "dft", "energy_above_hull_meV_per_atom": 138, "magnetic_order": "ferrimagnetic", "kind_of_order_is_decided_in_this_method": false}, "notes_on_the_results": {"notes": ["In this calculation it is an insulator, with a gap of 0.35 eV. That is judged on a k-mesh, between whose points so narrow a gap may close.", "All of one atom's couplings add up to: Mn1 +47.7, Mn2 +43.1 meV. In such a sum each counts as positive where it favours this order. The model fades them out between 7 and 14 Å, and each sum is of the faded ones, though the chief couplings are given whole. In the model, parallel spins lie 43 meV per spin above this order, with the structure held.", "In the model this order is stable against every small turn, so no spiral, canting or other order lies lower.", "The magnons are from linear spin-wave theory without anisotropy. Their stiffness is the geometric mean of three principal values that run from 160 to 270 meV Å².", "The response is on a k-mesh of 60 points, with a smearing of 0.05 eV.", "With the same couplings, quantum spins that all had one S would have mean-field and Curie–Weiss temperatures (S + 1)/S times as large as these classical ones. But the model's moments differ in size, and if the real spins do too, no such factor holds.", "For Cr, Mn, Fe and Ni, r²SCAN's couplings are usually too strong (judging by Alaei et al., arXiv:2504.15764). Classical spins order too low, which partly hides that in the temperature.", "The remaining notes are on the crystal's structure and ground state.", "The magnetic order is undecided, since the lowest states are too close to rank with confidence.", "Against the structure on which the magnetic orders were first compared, the lowest one's relaxation strains the crystal by up to 3.0% and shifts atoms by up to 0.08 Å.", "Calculated moments can open a gap as narrow as this crystal's in one that is really a metal, as r²SCAN's do in TaSe₂, though a real gap may also be wider."]}, "run_times": {"this_property": ["r²SCAN single point (32 atoms, 36 k-points, spin-polarised, light settings): 17 s on 16 vCPUs (AMD EPYC).", "r²SCAN single point with exchange couplings (32 atoms, 60 k-points, spin-polarised): 11 min on 16 vCPUs (Intel Xeon).", "UppASD, classical Heisenberg Monte Carlo temperature scan with the model's ground state and spin waves (4 spins and 164 couplings per cell, supercells of some thousands of spins): 81 s on 2 vCPUs (AMD EPYC).", "Together these used 3.1 vCPU-hours."]}}